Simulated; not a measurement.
{"formula": "C10H15Cl2N3Zn", "space_group": "P-1", "property": "relaxed structure and formation energy", "method": {"name": "r²SCAN+rVV10", "program": "dft", "known_error": "On molecular and organic crystals with hydrogen in our tests, none with a Hubbard U, it put 14 formation energies 0.1 eV per atom below their measured enthalpies, and made volumes 5% too small, on average. Its competing phases and elements may have used any of our builds. Put on one zero, their energies agreed within 0.13 meV per atom in nine of ten, but about one magnetic run in fifty ended in another state."}, "notes": ["The hull is built from a list of measured and predicted phases of these elements, in the same method. Most of those were relaxed by a learned potential and then loosely by DFT, which in a few left the potential's cell as it was.", "The formation energy leaves out zero-point energy, which matters with so much hydrogen, and in our tests those of compounds rich in N–H bonds lay 0.06 to 0.19 eV per atom below their measured enthalpies.", "The cohesive energy is relative to free atoms, and not to free molecules.", "An organic compound can lie far above the hull and still keep, since its bonds change only over high barriers.", "The groups are judged by their atoms' distances, and leave out bonds to metals.", "A label such as N1 counts that element's sites, in the structure's order.", "The formation energy is relative to N₂ molecules, H₂ molecules, hcp Zn, graphite and Cl₂ molecules.", "Our list of phases has no other structure of this formula, so none was compared.", "In a crystal of molecules, the gap in r²SCAN+rVV10 was typically 35 to 45% narrower than by G₀W₀ in our tests."], "structure": {"cell": {"a": 8.176, "b": 8.131, "c": 10.492, "alpha": 111.06, "beta": 95.99, "gamma": 104.82}, "sites": [["N", "2i", 0.1109, 0.1582, 0.3658], ["N", "2i", 0.2179, 0.0013, 0.786], ["N", "2i", 0.2231, 0.3074, 0.9898], ["H", "2i", 0.0408, 0.2928, 0.2424], ["H", "2i", 0.0589, 0.4162, 0.4238], ["H", "2i", 0.0845, 0.147, 0.4562], ["H", "2i", 0.0979, 0.4913, 0.0874], ["H", "2i", 0.1982, 0.8256, 0.5802], ["H", "2i", 0.2545, 0.7371, 0.7057], ["H", "2i", 0.3396, 0.3856, 0.4689], ["H", "2i", 0.3301, 0.245, 0.2927], ["H", "2i", 0.348, 0.693, 0.2841], ["H", "2i", 0.3533, 0.1118, 0.5311], ["H", "2i", 0.3638, -0.0095, 0.3558], ["H", "2i", 0.367, 0.6754, 0.9061], ["H", "2i", 0.3734, 0.3896, 0.713], ["H", "2i", 0.4655, 0.0285, 0.8822], ["H", "2i", 0.4673, 0.8032, 0.534], ["Zn", "2i", 0.0168, 0.1175, 0.8051], ["C", "2i", 0.0162, 0.2775, 0.3387], ["C", "2i", 0.1765, 0.8162, 0.6792], ["C", "2i", 0.2185, 0.4591, 0.0922], ["C", "2i", 0.2992, 0.2412, 0.3906], ["C", "2i", 0.3569, 0.0834, 0.8798], ["C", "2i", 0.3599, 0.5716, 0.203], ["C", "2i", 0.3685, 0.2594, 0.993], ["C", "2i", 0.3929, 0.1283, 0.4387], ["C", "2i", 0.4836, 0.6351, 0.9018], ["C", "2i", 0.4886, 0.4754, 0.7948], ["Cl", "2i", 0.0254, 0.3018, 0.6826], ["Cl", "2i", 0.1921, 0.8789, 0.068]], "relaxed_in": "r²SCAN+rVV10", "before_relaxation": {"source": "a measured one from the Crystallography Open Database", "space_group": "P-1", "cell": {"a": 8.304, "b": 8.465, "c": 10.852, "alpha": 111.33, "beta": 95.85, "gamma": 104.7}, "sites": [["N", "2i", 0.1103, 0.1574, 0.3658], ["N", "2i", 0.2095, 0.0032, 0.7924], ["N", "2i", 0.2162, 0.3044, 0.987], ["H", "2i", 0.0409, 0.2892, 0.258], ["H", "2i", 0.0476, 0.3848, 0.4136], ["H", "2i", 0.08, 0.139, 0.4376], ["H", "2i", 0.1161, 0.4868, 0.0861], ["H", "2i", 0.2033, 0.8312, 0.6041], ["H", "2i", 0.24, 0.7594, 0.7158], ["H", "2i", 0.329, 0.3611, 0.4625], ["H", "2i", 0.3305, 0.2458, 0.3123], ["H", "2i", 0.3514, 0.6661, 0.2602], ["H", "2i", 0.3516, 0.1221, 0.5187], ["H", "2i", 0.3714, 0.022, 0.3707], ["H", "2i", 0.3985, 0.677, 0.9077], ["H", "2i", 0.4017, 0.414, 0.7378], ["H", "2i", 0.4361, 0.0382, 0.8789], ["H", "2i", 0.4889, 0.7989, 0.5313], ["Zn", "2i", 0.0086, 0.1144, 0.8034], ["C", "2i", 0.0149, 0.2696, 0.3374], ["C", "2i", 0.174, 0.824, 0.6866], ["C", "2i", 0.2148, 0.4541, 0.087], ["C", "2i", 0.2974, 0.2399, 0.3941], ["C", "2i", 0.3459, 0.0851, 0.8819], ["C", "2i", 0.3559, 0.5627, 0.1921], ["C", "2i", 0.3587, 0.2561, 0.9909], ["C", "2i", 0.3913, 0.1371, 0.4424], ["C", "2i", 0.4956, 0.6415, 0.9075], ["C", "2i", 0.4981, 0.4856, 0.8063], ["Cl", "2i", 0.0237, 0.2876, 0.682], ["Cl", "2i", 0.1986, 0.8844, 0.0746]]}}, "values": {"formation_energy_eV_per_atom": -0.225, "energy_above_hull_meV_per_atom": 159, "cohesive_energy_eV_per_atom": 4.45, "band_gap_eV": 2.57, "gap_is_direct": false, "least_direct_gap_eV": 2.58, "density_g_per_cm3": 1.7, "volume_Å3_per_atom": 9.91, "magnetic_order": "none", "covalent_groups_of_non_metals_per_formula_unit": {"C10H15N3": 1}, "dimensions_of_bonding": 0, "is_polar": false, "nearest_neighbours_Å": {"N–H": 1.02, "H–C": 1.08, "N–C": 1.27, "N–Zn": 2.09, "Zn–Cl": 2.27}, "neighbours": {"N1": "1 H at 1.02 Å, 2 C at 1.47 Å (C–N–C 112°) and 1 Zn at 2.20 Å", "N2": "2 C at 1.27 and 1.44 Å (124° apart) and 1 Zn at 2.09 Å", "N3": "2 C at 1.33 and 1.34 Å (119° apart) and 1 Zn at 2.20 Å", "H1, H2, H4, H5, H6, H7, H8, H9, H10, H11, H12, H13, H14 and H15": "1 C at 1.08 to 1.10 Å", "H3": "1 N at 1.02 Å, facing 1 Cl at 2.42 Å (N–H···Cl 146°)", "Zn": "3 N (1 at 2.09 and 2 at 2.20 Å) and 2 Cl at 2.27 and 2.29 Å", "C1, C2 and C4": "2 H at 1.09 to 1.10 Å (108 to 109° apart), 1 N at 1.44 to 1.47 Å and 1 C at 1.51 to 1.52 Å (N–C–C 106 to 111°)", "C3 and C5": "1 H at 1.08 to 1.09 Å, 1 N at 1.27 to 1.33 Å and 1 C at 1.39 to 1.47 Å (N–C–C 117 to 122°)", "C6, C9 and C10": "1 H at 1.08 to 1.09 Å and 2 C at 1.39 Å (C–C–C 118 to 119°)", "C7": "1 N at 1.34 Å and 2 C at 1.39 and 1.47 Å", "C8": "3 H at 1.09 Å and 1 C at 1.51 Å", "Cl1 and Cl2": "1 Zn at 2.27 to 2.29 Å"}, "lowest_mixture_of_other_formulas": [{"formula": "C", "share_of_atoms": 0.274}, {"formula": "CH4", "space_group": "I-43m", "share_of_atoms": 0.242, "formation_energy_eV_per_atom": -0.258, "structure_is_from": "the Materials Project"}, {"formula": "Zn(NH3)2Cl2", "space_group": "Ima2", "share_of_atoms": 0.177, "formation_energy_eV_per_atom": -0.771, "structure_is_by_analogy": true}, {"formula": "Zn2(NH3)2(NH2)3Cl", "space_group": "P2_12_12", "share_of_atoms": 0.161, "formation_energy_eV_per_atom": -0.512, "structure_is_from": "OQMD"}, {"formula": "NH4Cl", "space_group": "P-43m", "share_of_atoms": 0.145, "formation_energy_eV_per_atom": -0.706, "structure_is_from": "the Materials Project"}], "energy_above_that_mixture_meV_per_atom": 159}, "measured": ["Measured at 298 K: a = 8.304 Å, b = 8.465 Å, c = 10.852 Å, α = 111.33°, β = 95.85° and γ = 104.70° (Wang et al., Zeitschrift für Kristallographie - New Crystal Structures 222, 329, 2007; COD 8102165). The relaxed volume is 8.5% smaller. In the measured cell, the relaxed fractional coordinates put every atom but H within 0.13 Å of its measured place, and every H within 0.31 Å. A measured place of H is often rough, above all where it was found with X-rays, which hardly see H and put it too near the atom that it is bonded to."], "notes_on_the_results": {"notes": ["DFT reaches this structure both by itself and after a learned potential has taken the relaxation's first steps. No distortion of lower symmetry was looked for, except any that an order of spins or orbitals brings, so the crystal may be unstable against one.", "Its volume ends 8% smaller than in the measured structure from which it began. The calculation leaves out thermal and zero-point expansion.", "The strongest bonds, judged by their lengths, form separate ZnC₁₀N₃H₁₅Cl₂ groups, and the shortest contact between those is H–H at 2.18 Å. Between atoms other than H it is C–Cl at 3.20 Å.", "No moments survive from a start with parallel spins.", "The band gap is indirect, from a point near k = (−0.07, 0.28, 0.2) to the zone-boundary point k = (0, 0.5, 0). At their nearest, the two edges' k-points lie 0.20 Å⁻¹ apart. The least direct gap lies at the zone-boundary point k = (0, 0.5, 0). Here k is in the reciprocal axes of the conventional cell."]}, "run_times": {"relaxation_and_ground_state": ["The learned potential PET-MAD, first guess at the structure, which DFT may not use (62 atoms): 54 s on 4 vCPUs (AMD EPYC).", "r²SCAN+rVV10 single point, 2 runs (62 atoms, 18 k-points, spin-polarised): 10 to 16 s each on 16 vCPUs (AMD EPYC).", "r²SCAN+rVV10 relaxation, 5 runs (62 atoms): from 8 s (18 k-points, 2 steps) to 57 s (18 k-points, 16 steps) on 16 vCPUs, summing to 2.0 min.", "r²SCAN+rVV10 single point with band energies, 3 runs (62 atoms, 18 k-points): from 9 s (bands at 30 k-points) to 38 s (bands at 97 k-points) on 16 vCPUs, summing to 66 s.", "Together these used 60 vCPU-minutes."]}}